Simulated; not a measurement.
{"formula": "WMo3", "space_group": "Pm-3n", "property": "orbital make-up of the electronic states", "method": {"name": "r²SCAN, with Löwdin's projections of the states", "program": "our DFT code", "known_error": "In our tests on 61 crystals, our DFT code and VASP agreed within 0.05 eV on a centre and 1 point on a share nine times in ten, but another choice of orbitals often changes a share by 10 to 60% of itself, and typically moves a centre by 0.1 eV, or by 0.3 for an early metal's d and 0.7 for a metal's p."}, "notes": ["Our DFT code projects the states on free atoms' orbitals, made orthogonal by Löwdin's method, and our own script averages over energy, so counts and shares are approximate.", "A shell's centre is the mean energy of the middle 80% of its filled states, over all its element's atoms, and its marks are the means around their 10% and 90% points. Its count includes its share of the bonds, so a formally empty shell has one too.", "Energies are from the Fermi level, and states are counted down to −17 eV. A shell may have gaps between its marks, so its centre is a mean and needn't be a level. Weight in a distant band can pull a mark far out, and the centre too.", "Densities of states are of both spins, and are converged to about 5%, except beside narrow peaks and in dips. Those at the Fermi level are averaged over about 0.1 eV, so beside a steep edge they take in its tail.", "The rest of the states lies in shells that aren't named, such as most elements' outer s, or in no orbital, as between the atoms. Most metals' empty p shells aren't projected on, so their neighbours' counts and shares take in part of that weight.", "These states are calculated without spin–orbit coupling, which would split W 5d."], "caution": "The crystal's structure or ground state is in some doubt; see the notes after the results.", "values": {"filled_shells": {"W 5d": {"electrons_per_atom": 4.9, "centre_eV": -2.6, "lower_mark_eV": -4.6, "upper_mark_eV": -0.7}, "Mo 4d": {"electrons_per_atom": 5.2, "centre_eV": -2.79, "lower_mark_eV": -4.8, "upper_mark_eV": -0.9}}, "states_at_the_fermi_level_per_eV_per_atom": 0.45, "mean_states_per_eV_per_atom_in_ranges_from_the_fermi_level": {"−1.5 to 0 eV": 0.9, "−0.3 to 0 eV": 0.48, "0 to 0.3 eV": 0.48, "0 to 1.5 eV": 0.87}, "shares_at_the_fermi_level_percent": {"Mo 4d": 71, "W 5d": 19, "the rest": 10}, "states_at_the_fermi_level_per_eV_per_atom_of_its_element": {"W 5d": 0.33, "Mo 4d": 0.43}}, "structure": {"cell": {"a": 5.034}, "sites": [["W", "2a", 0, 0, 0], ["Mo", "6c", 0.25, 0, 0.5]], "relaxed_in": "r²SCAN", "starting_structure": "a calculated one from the Alexandria database"}, "ground_state": {"method": "r²SCAN", "program": "our DFT code", "energy_above_hull_meV_per_atom": 105, "magnetic_order": "none"}, "notes_on_the_results": {"notes": ["Within 1.5 eV of the Fermi level the density of states, per eV and atom and averaged over about 0.1 eV, is highest (1.41) at −1.40 eV. Within 1.5 eV of the Fermi level it is lowest (0.45) at the Fermi level.", "The remaining notes are on the crystal's structure and ground state.", "Another structure of this formula, one from OQMD in space group Fm-3m, lies 104 meV per atom below the crystal."]}, "run_times": {"this_property": ["Our DFT code, r²SCAN single point with density of states (8 atoms, 7×7×7 k-mesh, 13×13×13 k-mesh for the density of states): 16 s on 4 vCPUs (AMD EPYC)."]}}